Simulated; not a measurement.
{"formula": "Sr3Rh4Ga4", "space_group": "I-43m", "property": "relaxed structure and formation energy", "method": {"name": "r²SCAN", "program": "dft", "known_error": "On alloys and other crystals with few anions or none in our tests, it missed measured formation enthalpies by 0.05 eV per atom and volumes by 1.5% on average. Its competing phases and elements may have used any of our builds. Put on one zero, their energies agreed within 0.13 meV per atom in nine of ten, but about one magnetic run in fifty ended in another state."}, "notes": ["A learned potential took the relaxation's first steps, and DFT finished it. No distortion of lower symmetry was looked for, except any that an order of spins or orbitals brings, so the crystal may be unstable against one.", "The hull is built from a list of measured and predicted phases of these elements, in the same method. Most of those were relaxed by a learned potential and then loosely by DFT, which in a few left the potential's cell as it was.", "In our tests the cohesive energies of 22 transition metals missed by 0.4 eV per atom on average, and a compound carries its elements' errors in proportion.", "The states at the Fermi level are averaged over about 0.1 eV.", "The formation energy is relative to fcc Sr (ferromagnetic in r²SCAN, unlike the real metal; the moments lower that metal by about 8 meV per Sr atom), fcc Rh and α-Ga.", "Our list of phases has no other structure of this formula, so none was compared."], "structure": {"cell": {"a": 7.742}, "sites": [["Sr", "6b", 0, 0.5, 0.5], ["Rh", "8c", 0.1296, 0.1296, 0.1296], ["Ga", "8c", 0.3114, 0.3114, 0.3114]], "relaxed_in": "r²SCAN", "before_relaxation": {"source": "a calculated one, made by putting other elements into a structure from the Materials Project or the Crystallography Open Database and relaxing it with the learned potential PET-OMat", "space_group": "I-43m", "cell": {"a": 7.806}, "sites": [["Sr", "6b", 0, 0.5, 0.5], ["Rh", "8c", 0.1299, 0.1299, 0.1299], ["Ga", "8c", 0.3111, 0.3111, 0.3111]]}}, "values": {"formation_energy_eV_per_atom": -0.701, "energy_above_hull_meV_per_atom": 29, "cohesive_energy_eV_per_atom": 4.2, "band_gap_eV": 0.0, "states_at_fermi_level_per_eV_per_atom": 0.45, "unenhanced_sommerfeld_coefficient_mJ_per_K2_per_mol_of_atoms": 1.06, "density_g_per_cm3": 6.82, "volume_Å3_per_atom": 21.09, "magnetic_order": "none", "dimensions_of_bonding": 3, "is_polar": false, "nearest_neighbours_Å": {"Rh–Ga": 2.44, "Sr–Ga": 3.17}, "neighbours": {"Sr": "8 Ga (4 at 3.17 and 4 at 3.71 Å), 4 Rh at 3.20 Å and 4 Sr at 3.87 Å", "Rh": "4 Ga (1 at 2.44 and 3 at 2.55 Å), 3 Rh at 2.84 Å and 3 Sr at 3.20 Å", "Ga": "4 Rh (1 at 2.44 and 3 at 2.55 Å) and 6 Sr (3 at 3.17 and 3 at 3.71 Å)"}, "lowest_mixture_of_other_formulas": [{"formula": "SrRhGa", "space_group": "P4/nmm", "share_of_atoms": 0.545, "formation_energy_eV_per_atom": -0.699, "structure_is_from": "OQMD"}, {"formula": "SrRh2Ga2", "space_group": "Fddd", "share_of_atoms": 0.455, "formation_energy_eV_per_atom": -0.768, "structure_is_from": "the Materials Project"}], "energy_above_that_mixture_meV_per_atom": 29}, "notes_on_the_results": {"notes": ["The relaxed crystal is itself among the listed phases, one built by analogy with a form of Sr₃Ir₄Ga₄.", "No lower state came from starting with parallel or opposed spins."]}, "run_times": {"relaxation_and_ground_state": ["The learned potential PET-MAD, first guess at the structure, which DFT may not use (11 atoms): 14 s on 4 vCPUs (AMD EPYC).", "r²SCAN single point, 6 runs (11 atoms): from 9 s (6×6×6 k-mesh, light settings) to 18 s (6×6×6 k-mesh, spin-polarised, light settings) on 4 vCPUs (AMD EPYC), summing to 85 s.", "r²SCAN single point, 5 runs (spin-polarised, light settings): from 9 s (11 atoms, 6×6×6 k-mesh) to 27 s (22 atoms, 108 k-points) on 16 vCPUs (AMD EPYC), summing to 86 s.", "r²SCAN relaxation (11 atoms, 6×6×6 k-mesh, 5 steps): 21 s on 4 vCPUs (AMD EPYC).", "r²SCAN single point with band energies (11 atoms, 6×6×6 k-mesh, bands at 50 k-points): 27 s on 4 vCPUs (AMD EPYC).", "Together these used 33 vCPU-minutes."]}}